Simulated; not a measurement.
{"formula": "Zr2NiAl3", "space_group": "R-3m", "property": "surface energy and work function", "of": {"face": "(1 0 -1 1)", "terminations": ["NiAl2, with Zr at 1.60 Å beneath it as cut", "Zr, with Al at 0.54 Å beneath it as cut"]}, "method": {"name": "r²SCAN on a slab", "program": "dft", "known_error": "In our r²SCAN tests on four faces of Fe and Ni, work functions were 0.25 to 1.0 eV too low, and Fe's mean surface energy matched measurement; other magnets' are untested."}, "notes": ["The slab was started in the crystal's magnetic order, and no other was tried at the face.", "The surface stress is rough: in our test on one face of a metal, it went from 0.8 to 1.9 N/m with the mesh and the thickness.", "The moments are sizes, for each element's outermost atoms, however deep those lie. Each is within a sphere whose radius is about 0.4 of its atom's shortest bond, so a change in that bond at the face changes the value by that alone.", "The slab's two sides differ, so its energy and stress are their means, and any pair of numbers is in the order of the terminations.", "The slab is bare and stoichiometric. A learned potential (PET-OMat) chose its cut and starting positions, from which r²SCAN relaxed it, with its middle held. A reconstruction may have been missed, and no other thickness was tried."], "caution": "The crystal's structure or ground state is in some doubt; see the notes after the results.", "values": {"mean_surface_energy_J_per_m2": 1.88, "work_function_eV": [4.59, 3.65], "mean_tensile_surface_stress_averaged_over_directions_N_per_m": 1.5, "outer_atoms_move_out_from_slab_middle_A": [{"Ni": -0.35, "Al": 0.02}, {"Zr": -0.17}], "moment_within_spheres_of_topmost_atoms_μB": [{"Ni": 0.23, "Zr": 0.18}, {"Ni": 0.41, "Zr": 0.57}], "their_moment_within_spheres_in_the_crystal_μB": [{"Ni": 0.43, "Zr": 0.37}, {"Ni": 0.43, "Zr": 0.37}]}, "structure": {"cell": {"a": 5.257, "c": 12.473}, "sites": [["Zr", "6c", 0, 0, 0.3734], ["Ni", "3a", 0, 0, 0], ["Al", "9d", 0.5, 0, 0.5]], "relaxed_in": "r²SCAN", "starting_structure": "a calculated one from the Materials Project", "slab": {"atoms": 36, "thickness_A": 12.8, "surface_cell": {"a": 5.26, "b": 8.85, "gamma": 90.0}}}, "ground_state": {"method": "r²SCAN", "program": "dft", "energy_above_hull_meV_per_atom": 8, "magnetic_order": "antiferromagnetic"}, "notes_on_the_results": {"notes": ["The cut breaks 25.8 Zr–Al (2.99 to 3.07 Å), 12.9 Zr–Ni (3.08 Å), 8.6 Al–Al (2.63 Å), 4.3 Ni–Al (2.57 Å) and 4.3 Zr–Zr (3.20 Å) bonds per nm², for the two new faces together.", "The remaining notes are on the crystal's structure and ground state.", "DFT often gives a metal weak moments that the real one lacks, so this one's may not be real."]}, "run_times": {"this_property": ["The learned potential PET-OMat, first guess at the structure, which DFT may not use (12 atoms): 9 s on 4 vCPUs (Intel Xeon).", "The learned potential PET-OMat, screening and relaxations of candidate slabs, 4 runs (at most 96 atoms): from 40 s (1 face) to 2.2 min (12 faces) on 16 vCPUs (Intel Xeon), summing to 4.5 min.", "r²SCAN relaxation in a fixed cell, 5 runs (spin-polarised, cell with vacuum): from 30 s (24 atoms, 49 k-points, 5 steps) to 3.6 min (72 atoms, 16 k-points, 5 steps) on 16 vCPUs, summing to 8.5 min.", "r²SCAN single point, 9 runs (spin-polarised): from 21 s (12 atoms, 968 k-points) to 9.2 min (72 atoms, 36 k-points, cell with vacuum) on 16 vCPUs, summing to 21 min.", "Together these used 9.1 vCPU-hours.", "These runs were for 5 cuts of its faces together."]}}